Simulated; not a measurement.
{"step": "CH3C(CH2)N* → CH3C(CH)N* + H*", "face": "W(110)", "about": "Part of a network of reactions for the thermal atomic layer deposition of W on itself. The slab was cut from the crystal at rev-vdW-DF2's lattice (a = 3.172 Å), and is 6.7 Å thick, with its lowest 50% of atoms held. In rev-vdW-DF2's tests of this slab with Cl, CO and an adatom, a finer k-mesh than the energies' moved an energy of adsorption by up to 0.04 eV (2.1%), a wider cell (where the site was the same) by 0.010 eV (0.5%), and more held layers by 0.02 eV (0.8%), where the percentages are of those energies' mean size.", "method": "Plane-wave PAW DFT in our DFT code. rev-vdW-DF2 made the structures and vibrations, from starts that learned potentials proposed, and r²SCAN+rVV10, optB88-vdW and RPBE are single points on those structures. optB88-vdW is close kin to rev-vdW-DF2, so their agreement shows little, and RPBE has no dispersion, so it binds large fragments too weakly. A star marks what is adsorbed. Each fragment is alone in its cell on a clean face, where a film that grows is crowded and rough. Energies are electronic, with no zero-point energy unless they say so. The slab is W64, with its lowest 32 atoms held, in a cell of 1.14 nm² by 25 Å, with a dipole correction. Its k-mesh is 3×3 for structures and 3×3 for energies, which are extrapolated from a Gaussian smearing of 0.2 eV. Each energy had a search for lower electronic states. rev-vdW-DF2's also tested for a magnet, and the other methods have spin only where it found one. Wavenumbers are with the slab held still, so by the reduced mass the stretch of a bond to one of its atoms is too low, by up to about half where that atom is much the lighter. Reactants and products are each at their lowest found, and apart, from runs that aren't among those timed here. Atoms count as bonded within 1.22 times the sum of their covalent radii plus 0.1 Å, and hollows of different stacking aren't told apart.", "search": "The learned potential PET-MAD began 18 scans and 40 guesses with the bonds half made, and refined the lowest, which it also tried at 24 other places. Another learned potential climbed from 32 copies of the lowest tops. DFT tried 2 of the lowest paths, and a lower one may exist. Moves between sites and conformers are taken to be faster than the step. One calculator jumped between all these structures, which is the likely cause of any warning on its trajectory's energy.", "known_errors": ["Against 15 barriers of small molecules on Ru, Rh, Ir and NiAl, derived from measurements (three are those of functionals that match molecular beams, one of them RPBE), the mean absolute error was 0.41 eV (46% of the mean size) in rev-vdW-DF2, 0.50 (55%) in r²SCAN+rVV10, 0.35 (39%) in optB88-vdW and 0.16 (18%) in RPBE. On average rev-vdW-DF2 put the 7 from the gas 0.56 eV (77%) too low, the 5 splittings on the surface 0.29 eV (31%) too low and the 3 recombinations 0.28 eV (22%) too high. In rev-vdW-DF2, 29 differences between them of over 0.2 eV (0.87 on average) were 58% off, and 86% had the right sign. So rev-vdW-DF2 missed our pass mark (0.2 eV and 25%, with differences under 50% off and 85% right in sign). RPBE met it. Trends between faces are barely tested. No measured case had a halogen, a precursor or a large ligand, or was on Mo or a silicide.", "A random 162 steps were searched again on PET-MAD alone, about three times as hard and from another seed. In rev-vdW-DF2 its top was over 0.1 eV lower (about 14% of a typical barrier) in 24, and that much higher in 11. Only 10 of the lower ones were converged saddles that lead to the products, and those were at most 0.5 eV lower.", "As a test of the program alone, VASP made r²SCAN+rVV10 single points on the same structures for 1099 steps of smaller fragments without spin. Its barriers differed from our DFT code's by a mean 0.004 eV (0.6% of their mean size), and by at most 0.03."], "outcome": "The top is a saddle that was converged on DFT's forces, with a negative curvature along its mode. DFT relaxations from its two sides gave the structures before and after it. Those could stop at 0.05 eV/Å, so either may be a shelf and no true minimum.", "top_above_the_reactants_eV": {"rev-vdW-DF2": 0.35, "r²SCAN+rVV10": 0.35, "optB88-vdW": 0.39, "RPBE": 0.37, "range": "0.04 eV, 11% of their mean size (0.04 eV without RPBE)"}, "reaction_energy_eV": {"rev-vdW-DF2": -0.54, "r²SCAN+rVV10": -0.64, "optB88-vdW": -0.54, "RPBE": -0.55, "range": "0.10 eV, 18% of their mean size (0.10 eV without RPBE)", "signs": "agree"}, "rates": {"about": "By transition-state theory, at kT/h over the highest in free energy of the top and the two sides, with no tunnelling, diffusion or count of equivalent paths. Where two fragments meet, a constant is per site, and is to be multiplied by both coverages. The adsorbate's atoms vibrate harmonically on a rigid slab, with imaginary modes and those under 50 cm⁻¹ raised to that, which understates the entropy of what is loosely bound.", "°C": [200, 300, 400], "forward": {"rev-vdW-DF2_zero_point_change_to_the_top_eV": -0.12, "rev-vdW-DF2_prefactor_over_the_top_at_300_°C_per_s": "9.5e+12", "log10_rate_constant_per_s": {"rev-vdW-DF2": [10.4, 10.9, 11.2], "r²SCAN+rVV10": [10.4, 10.9, 11.3], "optB88-vdW": [10.0, 10.6, 11.0], "RPBE": [10.2, 10.7, 11.1], "range": [0.4, 0.3, 0.3], "range_without_RPBE": [0.4, 0.3, 0.3]}}, "backward": {"rev-vdW-DF2_zero_point_change_to_the_top_eV": -0.02, "rev-vdW-DF2_prefactor_over_the_top_at_300_°C_per_s": "7.7e+12", "log10_rate_constant_per_s": {"rev-vdW-DF2": [3.5, 5.2, 6.4], "r²SCAN+rVV10": [2.5, 4.4, 5.7], "optB88-vdW": [3.1, 4.9, 6.1], "RPBE": [3.3, 5.0, 6.2], "range": [1.0, 0.8, 0.7], "range_without_RPBE": [1.0, 0.8, 0.7]}}}, "in_rev-vdW-DF2": {"apart": {"CH3C(CH2)N*": "C to 2 W; H to 1 W; C to 1 W; N to 3 W", "CH3C(CH)N*": "C to 2 W; C to 1 W; N to 3 W", "H*": "H to 3 W"}, "along_the_path": {"before": {"eV_against_the_top_on_the_structures_mesh": -0.36, "parting_C1–H2_Å": 1.15, "bonded": "C to 2 W; H to 1 W; C to 1 W; N to 3 W"}, "top": {"eV_against_the_top_on_the_structures_mesh": 0.0, "parting_C1–H2_Å": 1.53, "bonded": "C to 2 W; H to 1 W; C to 1 W; N to 3 W"}, "after": {"eV_against_the_top_on_the_structures_mesh": -0.85, "parting_C1–H2_Å": 2.73, "bonded": "C to 2 W; H to 3 W; C to 1 W; N to 3 W"}}, "at_the_top": {"bonds_to_the_slab_Å": {"C1–W(s)": [2.22, 2.34], "H2–W(s)": [1.83], "C4–W(s)": [2.26], "N9–W(s)": [2.05, 2.08, 2.24]}, "own_bonds_Å": {"C1–H3": 1.1, "C1–C4": 1.43, "C4–C5": 1.5, "C5–H6": 1.1, "C5–H7": 1.1, "C5–H8": 1.1, "C4–N9": 1.4}, "bader_charge_e": -1.46, "bader_charges_e": {"C1": -0.45, "H2": -0.13, "H3": 0.05, "C4": 0.25, "C5": 0.04, "H6": 0.02, "H7": 0.02, "H8": 0.02, "N9": -1.29}, "work_function_eV": {"clean": 5.02, "with_it": 4.49}, "d_band_centre_of_the_bonded_atoms_when_clean_eV": 0.0, "largest_move_of_a_slab_atom_Å": 0.13, "wavenumbers_cm-1": "1040i 128 167 180 239 309 363 399 514 561 626 721 849 900 973 1005 1057 1235 1324 1354 1421 1428 1612 2922 2993 3017 3034", "structure_Å": "C1 0.00 0.00 1.87; H2 1.05 1.09 1.63; H3 0.21 -0.81 2.57; C4 -1.08 0.88 2.18; C5 -1.98 0.79 3.38; H6 -2.97 1.20 3.15; H7 -2.09 -0.25 3.72; H8 -1.54 1.39 4.20; N9 -1.13 1.98 1.33; W(s) 1.33 0.13 0.09; W(s) -1.49 0.16 0.08; W(s) 0.33 2.74 0.05; W(s) -2.49 2.83 0.04"}}, "run_times": ["a search for a fragment's poses with the learned potential PET-MAD (73 atoms): 417 s on 16 vCPUs (Intel Xeon).", "a search for a step's saddles with the learned potential PET-MAD (73 atoms): 338 s on 16 vCPUs (AMD EPYC).", "rev-vdW-DF2 search for a saddle and its ends in our DFT code, with the learned potential PET-MAD choosing the steps (73 atoms): 1,548 s on 16 vCPUs (Intel Xeon).", "rev-vdW-DF2 relaxation of a slab in our DFT code (64 atoms): 78 s on 16 vCPUs (Intel Xeon).", "rev-vdW-DF2 single point on a slab in our DFT code, with a search for lower electronic states, 3 runs (64 to 73 atoms): 122 to 813 s each on 16 vCPUs (AMD EPYC, Intel Xeon).", "r²SCAN+rVV10 single point on a slab in our DFT code, with a search for lower electronic states, 2 runs (64 to 73 atoms): 151 to 662 s each on 16 vCPUs (AMD EPYC, Intel Xeon).", "optB88-vdW single point on a slab in our DFT code, with a search for lower electronic states, 2 runs (64 to 73 atoms): 45 to 59 s each on 16 vCPUs (AMD EPYC, Intel Xeon).", "RPBE single point on a slab in our DFT code, with a search for lower electronic states, 2 runs (64 to 73 atoms): 29 to 75 s each on 16 vCPUs (AMD EPYC, Intel Xeon).", "searches for saddles and their ends with a learned potential, and not DFT (73 atoms): 21 s on one shared H100.", "rev-vdW-DF2 force constants of an adsorbate by finite differences in our DFT code, 2 runs (73 atoms): 830 to 3,520 s each on 16 vCPUs (AMD EPYC, Intel Xeon)."]}